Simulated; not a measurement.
{"formula": "Na2MgPuTe4", "space_group": "P2/m", "property": "band gap", "method": {"name": "HSE06, without phonons or spin–orbit coupling", "program": "dft", "known_error": "We have no test on such magnets, and in our tests on four magnetic dioxides of actinides HSE06 missed the measured gap by 0.3 eV on average."}, "notes": ["Whether the gap is direct is judged in the zone of the magnetic cell, which is twice as large as the crystal's primitive cell and folds its bands.", "Spin–orbit coupling, which is left out, splits a partly filled f shell, and may change this gap markedly.", "The remaining notes are on the crystal's structure and ground state.", "A partly filled 5f shell has several states in r²SCAN, and a calculation can end in one that is up to 0.1 eV per atom above the lowest, with another gap and another ranking of the magnetic orders.", "r²SCAN+rVV10 can choose the wrong magnetic order, or give one to a crystal that really has none."], "caution": "The crystal's structure or ground state is in some doubt; see the notes after the results.", "values": {"band_gap_eV": 0.25, "gap_type": "indirect", "least_direct_gap_eV": 0.39, "band_gap_with_spin_orbit_eV": null}, "structure": {"cell": {"a": 7.433, "b": 4.39, "c": 7.826, "beta": 108.75}, "sites": [["Na", "1a", 0, 0, 0], ["Na", "1e", 0.5, 0.5, 0], ["Mg", "1f", 0, 0.5, 0.5], ["Pu", "1g", 0.5, 0, 0.5], ["Te", "2m", 0.2378, 0, 0.7262], ["Te", "2n", 0.2503, 0.5, 0.2661]], "relaxed_in": "r²SCAN+rVV10", "starting_structure": "a calculated one from the Alexandria database"}, "ground_state": {"method": "r²SCAN+rVV10", "program": "dft", "energy_above_hull_meV_per_atom": 43, "band_gap_eV": 0.43, "band_gap_with_spin_orbit_eV": 0.4, "magnetic_order": "antiferromagnetic"}, "notes_on_the_results": {"notes": ["HSE06 with spin–orbit coupling isn't set up here for magnets. The change that the coupling makes in r²SCAN+rVV10 would leave a gap of 0.23 eV, but what it does to this partly filled shell there needn't hold in HSE06.", "The remaining notes are on the crystal's structure and ground state.", "The ground state's moments on plutonium are the spins alone, without the orbital moments that spin–orbit coupling brings. The real moments on plutonium, and their order, may be quite different, or they may vanish."]}, "run_times": {"this_property": ["HSE06 single point with band energies (16 atoms, 20 k-points, bands at 10 k-points, spin-polarised): 38 min on 16 vCPUs (Intel Xeon).", "HSE06 single point with band energies (16 atoms, 20 k-points, bands at 10 k-points, spin-polarised): 29 min on 32 vCPUs (Intel Xeon).", "PBEsol+U single point, 2 runs (16 atoms, 6 k-points, spin-polarised): 17 to 50 s each on 4 vCPUs (Intel Xeon).", "PBEsol+U search for the lowest filling of the orbitals (16 atoms, 6 k-points, spin-polarised, light settings): 8.6 min on 4 vCPUs (Intel Xeon).", "Together these used 26 vCPU-hours."]}}